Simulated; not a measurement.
{"formula": "Cu5Au5Zn2", "space_group": "C2/m", "property": "Bader charges", "method": {"name": "r²SCAN, with Bader's analysis of the density", "program": "our DFT code", "known_error": "In our tests on over 100 crystals, our DFT code's and VASP's mean charges of an element differed by 0.01 e in the median, and by about 0.3 e at most, in perchlorates, where our DFT code's match a calculation with all the electrons."}, "notes": ["Sites are numbered by element in the order of the structure's list, and are given only where an element's atoms differ by 0.05 e or more.", "A Bader charge is not an oxidation state: in a salt it's usually smaller, and in an alloy it also counts how the atoms share the space.", "Our own script averages the atoms' charges, and gives any maximum of the density on a bond between two like atoms of a non-metal or metalloid to those atoms.", "Electrons between the atoms, as in an electride, count as an atom's unless the density has a maximum there.", "The values leave out spin–orbit coupling."], "values": {"mean_charges_e": {"Cu": 0.23, "Au": -0.46, "Zn": 0.57}, "charges_of_unlike_sites_e": {"Cu1": 0.34, "Cu2": 0.21, "Cu3": 0.21, "Au1": -0.56, "Au2": -0.42, "Au3": -0.45}, "mean_basin_volumes_Å3": {"Cu": 11.6, "Au": 18.5, "Zn": 11.3}}, "structure": {"cell": {"a": 12.076, "b": 3.622, "c": 8.867, "beta": 116.85}, "sites": [["Cu", "2a", 0, 0, 0], ["Cu", "4i", 0.1754, 0, 0.5084], ["Cu", "4i", 0.2561, 0, 0.2631], ["Au", "2d", 0, 0.5, 0.5], ["Au", "4i", 0.3371, 0, 0.9952], ["Au", "4i", 0.4117, 0, 0.7405], ["Zn", "4i", 0.0903, 0, 0.7503]], "relaxed_in": "r²SCAN", "starting_structure": "a calculated one from the Alexandria database"}, "ground_state": {"method": "r²SCAN", "program": "our DFT code", "energy_above_hull_meV_per_atom": 14, "magnetic_order": "none"}, "run_times": {"this_property": ["Our DFT code, r²SCAN single point with Bader charges (12 atoms, 525 k-points): 25 s on 16 vCPUs (AMD EPYC)."]}}